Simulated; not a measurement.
{"material": "amorphous SiO₂/largely crystalline HfO₂ with an oxide layer of 50% Ba and 50% Nb", "family": "dipole layers between amorphous silica and largely crystalline hafnia", "design": {"dopant": "Ba", "codopant": "Nb", "share": 50}, "added_cations_1e14_per_cm2": {"Ba": 3.63, "Nb": 3.63}, "method": "Learned potentials made this structure. NEP89 quenched the two films, and PET-MAD relaxed them, and then, with every mass set to 25 u, melted the middle of the stack at 5000 K, held it at 3200 K for 4.5 ps, cooled it to 1400 K in 9 ps and then to 100 K, and relaxed it. r²SCAN at 500 eV (PAW, Γ point, dipole correction) then relaxed it for up to 12 steps, towards 0.12 eV/Å. Atoms tagged 0 stayed where the potentials put them, and those tagged 2 moved as one body. The undoped stacks' and crystalline oxides' values were calculated beforehand in the DFT code, with the same PAW files. A threshold shift is the vacuum step of a blank, which is the same stack with a layer of HfO₂, less this stack's.", "check_against_measurements": "This method missed its check: for six elements, differences between mean shifts were 0.32 V off, where 0.25 was allowed and predicting no change gives 0.44. That supports a large change's direction, and not its size. The other quantities are unchecked. No measured shift was compared for Ba. No measured shift was compared for Nb.", "limits": "There is no silicon channel, gate metal or fixed charge, and the layer was put at the interface by hand. The potentials have no explicit long-range electrostatics. PET-MAD's energies favour large dipoles more than r²SCAN's do, so it probably exaggerates differences between layers. The slab's free faces can set its gap. The melt's height is fixed by an assumed volume for each oxide, which the added thickness mostly repeats.", "note": "This is one small glass. Its step scatters from glass to glass by 0.6 to 1.2 V, depending on the layer, so only the mean of many is a prediction. A state's shares are as the DFT code divides it among the atoms, and another division would give other shares.", "zero_of_the_shifts": "The blank only adds HfO₂ to HfO₂, which should shift nothing, yet its vacuum step lies 0.26 ± 0.05 V from that of the stack with no layer, for an unknown cause. So the zero of these shifts is unsure by about that much, and those from the blank were mostly more negative than the measured ones.", "threshold_shift_of_all_cells_V": {"mean": -0.804, "standard_error": 0.074, "cells": 128, "mean_from_the_stack_with_no_layer": -0.539}, "r2SCAN": {"vacuum_step_hafnia_less_silica_eV": -1.22, "slab_gap_eV": 2.863, "highest_filled_state_shares": {"Si": 0.04, "O": 0.94, "Hf": 0.0, "Ba": 0.02, "Nb": 0.0}, "lowest_empty_state_shares": {"Si": 0.02, "O": 0.32, "Hf": 0.0, "Ba": 0.0, "Nb": 0.65}, "threshold_shift_V": -0.385, "largest_force_left_eV_per_angstrom": 0.888, "dopants": {"Ba": {"effective_coordination_number": 5.37, "oxygen_bond_angstrom": 2.766, "share_of_its_oxygens_on_Si": 0.55, "share_of_its_oxygens_on_Hf": 0.45}, "Nb": {"effective_coordination_number": 4.77, "oxygen_bond_angstrom": 1.926, "share_of_its_oxygens_on_Si": 0.17, "share_of_its_oxygens_on_Hf": 0.61}}, "Si_O_Si_bridges": 43, "oxygens_on_one_Si": 10, "O_O_bonds": 0}, "structure_from_the_learned_potentials": {"cell_angstrom": [10.5, 10.5, 30.0], "elements": "Si Si O O Si O O Si O Si Si Si O O O O Si Si O O O O Si O O O O O Si O Si O O O O O Si O Si O Si O O O O O O O O O Si O Si Si Si Si O Si O O O O O Si Si O O O O O O Si O Hf O Hf O O O O O O O O O Hf O Hf Hf O O O O O O Hf Hf O Hf Hf O O O O O O Hf Hf O Hf Hf Hf O O Hf O Hf O O Hf O Hf O O Hf Hf O Hf O O O O O O Hf O O O O Hf O Hf O O O Ba Ba Nb Nb O O O O Nb O Nb O Ba O O O O O O O Ba", "tags": "0110000100011010001011010101101001010110101110000001011100011110110101012221211111212112122112121111211222211121222122222222121122211122112211111111111111111111111111", "positions_angstrom": [[4.136, 7.156, 6.418], [9.226, 8.056, 13.399], [10.074, 2.9, 10.268], [8.192, 3.64, 8.736], [0.783, 10.255, 6.07], [3.46, 0.611, 9.102], [5.888, 6.121, 8.636], [6.469, 7.514, 12.439], [10.328, 5.417, 8.015], [1.398, 2.364, 6.563], [1.23, 7.497, 5.989], [4.28, 6.402, 16.393], [9.544, 7.667, 11.847], [1.045, 3.868, 6.139], [3.002, 2.252, 11.261], [9.166, 0.664, 8.935], [3.33, 0.616, 7.494], [4.938, 7.411, 9.033], [4.435, 6.299, 14.756], [4.761, 0.127, 6.955], [2.946, 7.31, 16.643], [5.628, 6.921, 17.106], [5.347, 4.935, 7.614], [3.128, 10.206, 11.515], [4.253, 4.158, 8.524], [7.618, 7.61, 13.588], [7.31, 9.97, 7.171], [1.102, 6.66, 10.192], [8.704, 6.942, 10.656], [4.71, 5.647, 6.299], [8.61, 3.728, 10.312], [0.608, 2.029, 7.944], [0.932, 1.259, 5.434], [1.04, 0.778, 10.213], [3.703, 7.352, 7.977], [2.82, 6.404, 12.528], [5.804, 9.42, 7.239], [7.758, 3.01, 11.417], [0.063, 5.36, 14.009], [8.168, 1.87, 6.789], [10.427, 1.618, 9.353], [9.794, 10.191, 6.666], [5.026, 1.69, 12.612], [5.004, 3.966, 10.93], [9.623, 9.497, 13.9], [0.265, 6.257, 5.546], [1.03, 7.616, 7.618], [5.348, 8.243, 6.171], [2.071, 10.156, 7.088], [5.714, 8.797, 8.743], [7.937, 3.423, 7.163], [2.546, 4.674, 10.579], [8.584, 0.428, 7.413], [2.622, 0.881, 10.466], [4.045, 4.904, 9.994], [1.711, 5.781, 11.44], [6.418, 3.913, 6.986], [10.377, 4.962, 6.452], [2.784, 7.264, 5.561], [7.158, 7.438, 10.959], [4.23, 6.564, 10.259], [5.517, 6.226, 12.567], [3.959, 4.076, 13.244], [0.256, 6.779, 8.783], [4.261, 3.015, 11.992], [10.064, 6.942, 14.29], [2.973, 2.084, 6.865], [9.347, 7.478, 9.258], [0.846, 8.879, 5.219], [8.81, 5.332, 10.652], [8.918, 4.305, 6.208], [4.13, 5.763, 13.28], [3.506, 0.351, 24.717], [10.126, 7.349, 23.254], [5.992, 2.1, 22.954], [8.411, 5.61, 20.648], [5.99, 5.599, 22.961], [9.807, 7.322, 21.088], [5.84, 0.608, 17.229], [9.89, 3.764, 21.108], [3.634, 4.921, 16.75], [8.868, 1.954, 16.299], [0.741, 9.098, 22.961], [9.805, 9.101, 19.231], [0.738, 5.6, 22.967], [0.654, 0.272, 19.493], [1.344, 5.24, 14.994], [2.213, 2.1, 24.346], [5.852, 0.267, 19.325], [8.755, 3.848, 24.722], [8.715, 2.105, 22.758], [4.623, 2.144, 19.128], [4.562, 9.079, 19.134], [3.468, 2.106, 22.762], [7.332, 3.812, 20.794], [10.126, 3.849, 23.251], [3.284, 2.088, 20.626], [0.315, 7.087, 17.333], [0.542, 7.418, 19.392], [8.457, 2.054, 20.607], [5.991, 9.098, 22.958], [7.053, 9.05, 19.019], [9.877, 5.456, 19.272], [3.467, 9.097, 22.765], [3.504, 3.849, 24.72], [8.713, 5.598, 22.765], [2.212, 5.598, 24.35], [3.261, 5.618, 20.662], [4.644, 5.556, 19.23], [8.378, 9.06, 20.631], [2.212, 9.098, 24.349], [3.217, 9.062, 20.624], [8.755, 0.352, 24.712], [8.753, 7.349, 24.724], [7.461, 9.098, 24.346], [9.85, 0.414, 21.088], [10.129, 0.35, 23.245], [6.313, 3.848, 24.771], [3.463, 5.598, 22.764], [7.463, 2.1, 24.342], [3.503, 7.348, 24.719], [4.879, 0.35, 23.247], [6.316, 0.351, 24.772], [1.063, 3.848, 24.778], [1.681, 5.668, 16.911], [7.461, 5.598, 24.349], [7.317, 0.339, 20.823], [5.886, 3.872, 19.332], [1.066, 0.35, 24.772], [1.063, 7.351, 24.781], [6.313, 7.35, 24.774], [9.869, 2.217, 19.088], [1.786, 9.082, 19.112], [2.032, 3.868, 20.913], [4.875, 3.849, 23.246], [8.715, 9.095, 22.763], [4.592, 3.826, 21.095], [4.599, 7.344, 21.066], [0.741, 2.101, 22.958], [4.876, 7.347, 23.248], [7.164, 5.628, 18.984], [5.829, 7.352, 19.281], [6.234, 3.686, 17.204], [2.069, 7.299, 20.822], [1.794, 2.177, 19.104], [8.771, 2.039, 13.412], [3.808, 2.58, 15.729], [0.639, 3.844, 19.581], [4.436, 10.377, 12.848], [5.6, 8.912, 12.583], [7.271, 7.319, 20.834], [1.848, 5.494, 19.04], [6.454, 2.066, 15.0], [0.158, 2.095, 16.845], [4.622, 0.362, 21.057], [6.951, 2.005, 16.742], [2.131, 0.35, 20.88], [1.186, 9.08, 15.641], [7.192, 2.014, 18.948], [0.54, 0.367, 17.419], [3.595, 10.329, 14.384], [9.368, 4.398, 14.436], [0.6, 3.898, 17.453], [0.568, 5.198, 12.433], [1.161, 1.999, 15.368], [8.14, 5.903, 16.542]]}, "structure_after_r2SCAN": {"cell_angstrom": [10.5, 10.5, 30.0], "elements": "Si Si O O Si O O Si O Si Si Si O O O O Si Si O O O O Si O O O O O Si O Si O O O O O Si O Si O Si O O O O O O O O O Si O Si Si Si Si O Si O O O O O Si Si O O O O O O Si O Hf O Hf O O O O O O O O O Hf O Hf Hf O O O O O O Hf Hf O Hf Hf O O O O O O Hf Hf O Hf Hf Hf O O Hf O Hf O O Hf O Hf O O Hf Hf O Hf O O O O O O Hf O O O O Hf O Hf O O O Ba Ba Nb Nb O O O O Nb O Nb O Ba O O O O O O O Ba", "tags": "0110000100011010001011010101101001010110101110000001011100011110110101012221211111212112122112121111211222211121222122222222121122211122112211111111111111111111111111", "positions_angstrom": [[4.136, 7.156, 6.418], [9.156, 7.735, 13.421], [10.078, 2.832, 10.275], [8.192, 3.64, 8.736], [0.783, 10.255, 6.07], [3.46, 0.611, 9.102], [5.888, 6.121, 8.636], [6.398, 7.349, 12.47], [10.328, 5.417, 8.015], [1.398, 2.364, 6.563], [1.23, 7.497, 5.989], [3.884, 5.902, 16.319], [9.471, 7.517, 11.842], [1.045, 3.868, 6.139], [2.888, 2.3, 11.175], [9.166, 0.664, 8.935], [3.33, 0.616, 7.494], [4.938, 7.411, 9.033], [3.924, 6.305, 14.73], [4.761, 0.127, 6.955], [2.536, 6.635, 16.854], [5.289, 6.256, 16.992], [5.347, 4.935, 7.614], [3.352, 10.318, 11.598], [4.253, 4.158, 8.524], [7.562, 7.282, 13.606], [7.31, 9.97, 7.171], [1.075, 6.672, 10.177], [8.627, 6.813, 10.643], [4.71, 5.647, 6.299], [8.588, 3.613, 10.313], [0.608, 2.029, 7.944], [0.932, 1.259, 5.434], [1.073, 0.686, 10.212], [3.703, 7.352, 7.977], [2.636, 6.42, 12.453], [5.804, 9.42, 7.239], [7.722, 2.794, 11.333], [-0.1, 4.967, 13.813], [8.168, 1.87, 6.789], [10.472, 1.563, 9.36], [9.794, 10.191, 6.666], [4.8, 1.775, 12.731], [4.962, 3.96, 10.95], [9.555, 9.138, 14.011], [0.265, 6.257, 5.546], [1.03, 7.616, 7.618], [5.348, 8.243, 6.171], [2.071, 10.156, 7.088], [5.714, 8.797, 8.743], [7.937, 3.423, 7.163], [2.523, 4.681, 10.491], [8.584, 0.428, 7.413], [2.673, 0.827, 10.503], [4.045, 4.911, 9.985], [1.621, 5.707, 11.366], [6.418, 3.913, 6.986], [10.377, 4.962, 6.452], [2.784, 7.264, 5.561], [7.072, 7.275, 10.981], [4.244, 6.569, 10.267], [5.364, 6.14, 12.676], [3.709, 4.085, 13.169], [0.256, 6.779, 8.783], [4.124, 3.02, 11.958], [10.017, 6.552, 14.197], [2.973, 2.084, 6.865], [9.294, 7.389, 9.267], [0.846, 8.879, 5.219], [8.743, 5.21, 10.678], [8.918, 4.305, 6.208], [3.894, 5.745, 13.24], [3.026, -0.551, 24.491], [9.646, 6.446, 23.027], [5.512, 1.197, 22.727], [7.96, 4.682, 20.402], [5.51, 4.696, 22.734], [9.352, 6.431, 20.864], [5.456, -0.457, 17.031], [9.418, 2.887, 20.872], [3.349, 4.36, 16.421], [8.324, 1.364, 16.079], [0.261, 8.195, 22.735], [9.362, 8.228, 19.017], [0.259, 4.697, 22.74], [0.2, -0.592, 19.265], [1.128, 4.605, 14.811], [1.733, 1.197, 24.119], [5.402, -0.636, 19.122], [8.275, 2.945, 24.496], [8.236, 1.202, 22.532], [4.184, 1.204, 18.929], [4.13, 8.189, 18.949], [2.988, 1.204, 22.535], [6.844, 2.896, 20.549], [9.646, 2.947, 23.024], [2.825, 1.195, 20.412], [-0.102, 6.238, 17.145], [0.11, 6.565, 19.212], [7.99, 1.178, 20.349], [5.511, 8.196, 22.732], [6.629, 8.153, 18.843], [9.448, 4.592, 19.039], [2.987, 8.195, 22.538], [3.024, 2.946, 24.494], [8.233, 4.696, 22.539], [1.732, 4.695, 24.124], [2.835, 4.739, 20.442], [4.205, 4.657, 18.988], [7.938, 8.176, 20.416], [1.732, 8.195, 24.122], [2.76, 8.199, 20.409], [8.275, -0.551, 24.486], [8.273, 6.446, 24.497], [6.981, 8.195, 24.12], [9.38, -0.455, 20.84], [9.649, -0.553, 23.019], [5.834, 2.945, 24.545], [2.984, 4.696, 22.537], [6.983, 1.197, 24.116], [3.023, 6.446, 24.492], [4.399, -0.553, 23.021], [5.836, -0.552, 24.545], [0.584, 2.945, 24.551], [1.33, 4.92, 16.776], [6.981, 4.695, 24.122], [6.855, -0.523, 20.592], [5.417, 2.946, 19.057], [0.586, -0.552, 24.545], [0.583, 6.448, 24.555], [5.833, 6.447, 24.548], [9.42, 1.407, 18.832], [1.338, 8.245, 18.892], [1.566, 2.994, 20.717], [4.395, 2.946, 23.02], [8.235, 8.193, 22.537], [4.136, 2.933, 20.837], [4.142, 6.438, 20.852], [0.261, 1.198, 22.732], [4.396, 6.444, 23.021], [6.734, 4.663, 18.703], [5.407, 6.461, 19.108], [5.499, 2.538, 16.799], [1.625, 6.431, 20.608], [1.346, 1.317, 18.898], [8.654, 1.605, 13.246], [3.182, 2.24, 15.201], [0.207, 2.98, 19.364], [4.602, 10.315, 13.1], [5.64, 8.78, 12.635], [6.842, 6.388, 20.61], [1.433, 4.62, 18.857], [6.036, 0.613, 14.587], [-0.369, 1.314, 16.641], [4.146, -0.538, 20.849], [6.394, 0.97, 16.417], [1.653, -0.518, 20.668], [1.223, 8.541, 15.506], [6.76, 1.142, 18.635], [0.041, -0.415, 17.19], [3.372, 10.098, 14.347], [9.142, 4.05, 14.144], [0.249, 3.089, 17.224], [0.506, 4.968, 12.276], [0.595, 1.295, 15.127], [7.945, 5.318, 16.351]]}, "run_times": ["melt and quench of 2 cells with the learned potential PET-MAD, 64 runs (166 atoms): 2,887 to 5,037 s each on 4 vCPUs (AMD EPYC, Intel Xeon).", "r²SCAN relaxation, 128 runs (166 atoms): 111 to 1,310 s each on 16 vCPUs (AMD EPYC, Intel Xeon).", "HSE06 single point, 4 runs (166 atoms): 377 to 458 s each on 16 vCPUs (AMD EPYC)."]}